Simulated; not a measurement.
{"formula": "AgAu7In2Sb2", "space_group": "C2/m", "property": "Bader charges", "method": {"name": "r²SCAN, with Bader's analysis of the density", "program": "our DFT code", "known_error": "In our tests on over 100 crystals, our DFT code's and VASP's mean charges of an element differed by 0.01 e in the median, and by about 0.3 e at most, in perchlorates, where our DFT code's match a calculation with all the electrons."}, "notes": ["Sites are numbered by element in the order of the structure's list, and are given only where an element's atoms differ by 0.05 e or more.", "A Bader charge is not an oxidation state: in a salt it's usually smaller, and in an alloy it also counts how the atoms share the space.", "Our own script averages the atoms' charges, and gives any maximum of the density on a bond between two like atoms of a non-metal or metalloid to those atoms.", "Electrons between the atoms, as in an electride, count as an atom's unless the density has a maximum there.", "The values leave out spin–orbit coupling."], "structure": {"cell": {"a": 5.761, "b": 5.728, "c": 15.79, "beta": 92.46}, "sites": [["Ag", "2a", 0, 0, 0], ["Au", "2b", 0, 0.5, 0], ["Au", "4i", 0.3426, 0, 0.5753], ["Au", "8j", 0.2345, 0.2499, 0.8638], ["In", "4i", 0.471, 0, 0.741], ["Sb", "4i", 0.1479, 0, 0.411]], "relaxed_in": "r²SCAN", "starting_structure": "a calculated one from the Alexandria database"}, "values": {"mean_charges_e": {"Ag": 0.29, "Au": -0.37, "In": 0.76, "Sb": 0.38}, "charges_of_unlike_sites_e": {"Au1": -0.16, "Au2": -0.61, "Au3": -0.29}, "mean_basin_volumes_Å3": {"Ag": 15.4, "Au": 21.6, "In": 21.5, "Sb": 25.5}}, "ground_state": {"method": "r²SCAN", "program": "our DFT code", "energy_above_hull_meV_per_atom": 79, "magnetic_order": "none"}, "run_times": {"this_property": ["Our DFT code, r²SCAN single point with Bader charges (12 atoms, 392 k-points): 39 s on 16 vCPUs (Intel Xeon)."]}}